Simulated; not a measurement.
{"formula": "K2NaTlBr6", "space_group": "P2_1/c", "property": "Bader charges", "method": {"name": "r²SCAN+rVV10, with Bader's analysis of the density", "program": "our DFT code", "known_error": "In our tests on over 100 crystals, our DFT code's and VASP's mean charges of an element differed by 0.01 e in the median, and by about 0.3 e at most, in perchlorates, where our DFT code's match a calculation with all the electrons."}, "notes": ["A Bader charge is not an oxidation state: in a salt it's usually smaller, and in an alloy it also counts how the atoms share the space.", "Our own script averages the atoms' charges, and gives any maximum of the density on a bond between two like atoms of a non-metal or metalloid to those atoms.", "The values leave out spin–orbit coupling.", "The remaining notes are on the crystal's structure and ground state.", "The gap of a halide in r²SCAN+rVV10 is typically 25 to 35% too narrow, by our tests."], "values": {"mean_charges_e": {"K": 0.85, "Na": 0.87, "Tl": 1.18, "Br": -0.63}, "mean_basin_volumes_Å3": {"K": 21.7, "Na": 9.4, "Tl": 19.3, "Br": 40.4}}, "structure": {"cell": {"a": 7.364, "b": 7.954, "c": 12.967, "beta": 124.06}, "sites": [["K", "4e", 0.2152, 0.0923, 0.7508], ["Na", "2a", 0, 0, 0], ["Tl", "2d", 0.5, 0, 0.5], ["Br", "4e", 0.1371, 0.1817, 0.4473], ["Br", "4e", 0.2727, 0.6988, 0.4487], ["Br", "4e", 0.367, 0.0218, 0.256]], "relaxed_in": "r²SCAN+rVV10", "starting_structure": "a calculated one from the Alexandria database"}, "ground_state": {"method": "r²SCAN+rVV10", "program": "our DFT code", "energy_above_hull_meV_per_atom": 0, "magnetic_order": "none"}, "run_times": {"this_property": ["Our DFT code, r²SCAN+rVV10 single point with Bader charges (20 atoms, 72 k-points): 26 s on 16 vCPUs (Intel Xeon)."]}}